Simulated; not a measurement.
{"formula": "LaCu2Ga5", "space_group": "Immm", "property": "orbital make-up of the electronic states", "method": {"name": "r²SCAN, with Löwdin's projections of the states", "program": "our DFT code", "known_error": "In our tests on 61 crystals, our DFT code and VASP agreed within 0.05 eV on a centre and 1 point on a share nine times in ten, but another choice of orbitals often changes a share by 10 to 60% of itself, and typically moves a centre by 0.1 eV, or by 0.3 for an early metal's d and 0.7 for a metal's p."}, "notes": ["Our DFT code projects the states on free atoms' orbitals, made orthogonal by Löwdin's method, and our own script averages over energy, so counts and shares are approximate.", "A shell's centre is the mean energy of the middle 80% of its filled states, over all its element's atoms, and its marks are the means around their 10% and 90% points. Its count includes its share of the bonds, so a formally empty shell has one too.", "Energies are from the Fermi level, and states are counted down to −12 eV, or −17 for La 5d, Ga 4s and Ga 4p. A shell may have gaps between its marks, so its centre is a mean and needn't be a level. Weight in a distant band can pull a mark far out, and the centre too.", "Densities of states are of both spins, and are converged to about 5%, except beside narrow peaks and in dips. Those at the Fermi level are averaged over about 0.1 eV, so beside a steep edge they take in its tail.", "The rest of the states lies in shells that aren't named, such as most elements' outer s, or in no orbital, as between the atoms. Most metals' empty p shells aren't projected on, so their neighbours' counts and shares take in part of that weight.", "The d shell of La is wide enough to take in part of the neighbours' states, so its weight in the filled states and at the Fermi level can be too high.", "The f shell of La is empty in the free atom, so its count is mixed in from other states, and its weight in the filled states and at the Fermi level depends much on the projection."], "structure": {"cell": {"a": 4.062, "b": 6.992, "c": 9.84}, "sites": [["La", "2a", 0, 0, 0], ["Cu", "4j", 0.5, 0, 0.2584], ["Ga", "2d", 0.5, 0, 0.5], ["Ga", "8l", 0, 0.1901, 0.3515]], "relaxed_in": "r²SCAN", "starting_structure": "a calculated one from the Alexandria database"}, "values": {"filled_shells": {"La 5d": {"electrons_per_atom": 2.2, "centre_eV": -2.74, "lower_mark_eV": -7.2, "upper_mark_eV": -0.5}, "La 4f": {"electrons_per_atom": 0.2, "centre_eV": -1.58, "lower_mark_eV": -4.8, "upper_mark_eV": -0.2}, "Cu 3d": {"electrons_per_atom": 9.7, "centre_eV": -3.98, "lower_mark_eV": -4.8, "upper_mark_eV": -3.0}, "Ga 4s": {"electrons_per_atom": 1.1, "centre_eV": -6.61, "lower_mark_eV": -10.3, "upper_mark_eV": -1.9}, "Ga 4p": {"electrons_per_atom": 2.2, "centre_eV": -3.89, "lower_mark_eV": -8.7, "upper_mark_eV": -0.9}}, "states_at_the_fermi_level_per_eV_per_atom": 0.26, "mean_states_per_eV_per_atom_in_ranges_from_the_fermi_level": {"−1.5 to 0 eV": 0.31, "−0.3 to 0 eV": 0.28, "0 to 0.3 eV": 0.28, "0 to 1.5 eV": 0.39}, "shares_at_the_fermi_level_percent": {"Ga 4p": 45, "La 5d": 19, "Ga 4s": 15, "Cu 3d": 8, "La 4f": 6, "the rest": 7}, "states_at_the_fermi_level_per_eV_per_atom_of_its_element": {"La 5d": 0.38, "La 4f": 0.13, "Cu 3d": 0.08, "Ga 4s": 0.063, "Ga 4p": 0.18}}, "ground_state": {"method": "r²SCAN", "program": "our DFT code", "energy_above_hull_meV_per_atom": 49, "magnetic_order": "none"}, "notes_on_the_results": {"notes": ["Within 1.5 eV of the Fermi level the density of states, per eV and atom and averaged over about 0.1 eV, is highest (0.76) at the upper end of that range. Within 1.5 eV of the Fermi level it is lowest (0.24) at +0.55 eV."]}, "run_times": {"this_property": ["Our DFT code, r²SCAN single point with density of states (8 atoms, 10×10×10 k-mesh, 19×19×19 k-mesh for the density of states): 44 s on 16 vCPUs (AMD EPYC)."]}}